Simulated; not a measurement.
{"title": "GeCl₄ leaving (*Ge)GeCl₃, with a neighbour's Cl, on Si₀.₅Ge₀.₅(100)-(2×1), with one Cl on each dimer atom (after 2 HCl), at site 3", "sort": "elimination of a saturated product", "process": "chemical etching, by neutral molecules or atoms in a vacuum, with no ions, light or solvent", "equation": "(*Ge)GeCl₃ + *Si–Cl → *Ge–*Si + GeCl₄(g), where the two that stay were already bonded before the step", "notation": "A star marks an atom that is bound to the rest of the solid, a dot a dangling bond, and (g) one molecule or atom in the gas.", "surface": "Si₀.₅Ge₀.₅(100)-(2×1), with one Cl on each dimer atom. The surface had already been through (*Ge)₂(*SiCl)GeCl + HCl(g) → (*Ge)₂GeCl₂ + *SiHCl. Then came (*Ge)₂GeCl₂ + HCl(g) → (*Ge)GeCl₃ + *GeH. Each earlier step gave the lowest such product that a search found, whatever its barrier.", "series": [{"series": "A surface atom takes a neighbour's end group (the atom's end groups: Cl₃; the atom's bonds to the solid: 1; the earlier steps: 2 × HCl; the group that moves: Cl)", "what_changes": "the surface and its site", "here": "Si₀.₅Ge₀.₅(100)-(2×1), with one Cl on each dimer atom; site 3; (*Ge)GeCl₃"}], "method": {"slab": "The slab was cut from the bulk crystal, with 7 atomic layers and an H-capped back. The lowest 2 layers and their H are held. For this record DFT relaxed all but the 32 held atoms of the slab's 84 (Ge₂₈Si₂₈H₁₈Cl₁₀), in a periodic cell of 11.07 by 11.07 Å at 90° (1.22 nm²) that is 27.5 Å high. The cell's sides and the held atoms' places were set beforehand, with our DFT code, another plane-wave PAW code.", "dft": "Plane-wave PAW DFT in VASP 6.6.1, with a cutoff of 500 eV, a 2×2 mesh of k-points shifted from Γ by 0.5 and 0.5 of a step, Gaussian smearing of 0.01 eV and a dipole correction. Each gas is one molecule in a box, at the same cutoff. The PAW datasets are VASP's Cl_h, Ge_GW, Ge_d, H_GW and Si, whose projectors are applied in real space on slabs. Of an element's two, the one with the d shell as valence is for its atoms in the bonds that the search named, those that leave, those bound to N, O or F before the step, and a gas's. Structures were converged on r²SCAN+rVV10's own forces, to 0.03 eV/Å unless a doubt says otherwise, by our optimiser, in which a learned potential only chooses the next point. Each energy is then a single point from a fresh start, with its total moment held at a whole number. Where a closed shell on a slab had orbitals that polarise easily, or a narrow gap, a start with opposed moments was tried too, and a triplet if that won, if the gap was narrow or, in r²SCAN+rVV10, if one atom had filled and empty levels close together. A molecule with a small gap was tried at other total moments. Other methods began from r²SCAN+rVV10's moments, and on a slab kept an open shell's total. The lowest state is given, and that search can miss a lower one. The values in HSE06-D3(BJ), rev-vdW-DF2 and RPBE are such single points on r²SCAN+rVV10's structures, and not those methods' own minima or saddles. RPBE has no dispersion term, so can put a state that dispersion binds, as it does a large adsorbed molecule, far too high. Short launches in RPBE start each run, seed its spins, and print the charges of r²SCAN+rVV10's orbitals, which they then hold still. Their energies and forces, of which VASP can warn, aren't used. HSE06's exact exchange is on VASP's coarser grid (PRECFOCK = Fast), which by an estimate puts about 1% of such cases off by 0.02 to 0.05 eV, or over 10% of a small value.", "search": "Paths were searched with the potential PET-MAD (PET-MAD-S 1.6, learned from r²SCAN without spin), with D3(BJ) added. From 1 choice of reacting atoms it relaxed 95 poses with the bonds half made, tried to climb from 2 of them to saddles, and drove the bonds from 10 other starts, and found 3 paths, repeats included. 2 of the lowest paths were then tried in DFT. The record gives the lowest, preferring those without side reactions. Each saddle has a negative curvature in DFT, and was followed down on both sides. A lower path, or another reaction altogether, may exist. Beside those counts, a second search from 21 new starts, with another learned potential, offered DFT one further path. The path that is given came from it. The lowest product was also sought by a second search, from new starts.", "clusters": "A value “on a cluster” is the slab's in HSE06-D3(BJ), plus the named method's less HSE06-D3(BJ)'s on H16Cl4Ge7Si5, which is cut from each structure around the reacting atoms, with H on its 16 cut bonds. A gas is its own cluster. Those runs are PySCF's, all-electron and scalar-relativistic (X2C), with density fitting and no counterpoise correction. The functionals are in x2c-TZVPPall with added diffuse functions, and the VV10 and rVV10 terms are evaluated on densities that were converged without them. Whatever the cluster leaves out, such as most of a molecule's binding by dispersion, stays the hybrid's. As a test of the cut, the change from r²SCAN+rVV10 to HSE06-D3(BJ) in the barrier differs by 0.03 eV between cluster and slab, or 2% of that value. In six steps of deposition, ωB97M-V's values on a cluster lay a mean 0.07 eV (6%) from its values on the whole slab in our DFT code, mostly binding more, and 0.19 eV (25%) for one adsorption.", "zero_point_terms": "They are harmonic, from the vibrations of 11 atoms at and around the reacting bonds, with all the others held. DFT's are from central differences of 0.03 Å, which soften the turning of an X–H, so that a free H₂'s or HF's reads up to about 200i cm⁻¹. "}, "known_errors": ["Against seven measured activation energies of eliminations from silanes, halodisilanes and germanes in the gas, r²SCAN+rVV10 with zero-point terms was off by 0.18 eV on average (8%), and missed our mark on the changes between like reactions (0.28 eV off, or about 100% of their mean size). On those molecules ωB97M-V (7%) and CCSD(T) (5%) met our marks. Taking SiF₂, SiCl₂, GeCl₂ or GeBr₂ out of a whole dimer on a perfect (100) terrace needed about twice the energy that their measured desorption temperatures imply (2.1 eV or 93% more, for an assumed prefactor of 10¹⁴ per second), which missed our mark, so a real face probably loses them by another route. These checks, and any counts of repeated searches, are from calculations in our DFT code, another code. The quickest 26 of 28 steps that were searched afresh in both codes had the same sort of outcome, though in one a search found only a part of the path. Their r²SCAN+rVV10 barriers and other energies differed by a mean 0.018 eV (under 2%), and by at most 0.05 eV but for two reaction energies (0.13 and 0.28 eV), whose searches probably found different products. The other 2 weren't compared.", "In a random 44 steps with a whole barrier, a harder search from another seed moved that by a mean 0.04 eV (3%), and lowered no highest saddle by over 0.05 eV, but in two it found only a barrier 0.3 or 0.5 eV (5 or 48%) higher. Of eight with a partial or stray path, it lowered one by 1.05 eV (75% of those barriers' mean). Of 11 with no barrier, it gave a saddle in one. ", "Energies are electronic ones, extrapolated to no smearing, with no zero-point, thermal or entropy terms and no spin–orbit coupling. They hold for this slab and coverage, and the slab's size wasn't varied for this case.", "A surface that earlier steps prepared may not be in its lowest form. ", "The earlier steps leave the group in a pit, where its neighbours' new atoms can press on it, and its leaving relieves that strain. "], "doubts": ["The alloy is one random arrangement, with each layer half Ge and every dimer Si–Ge, whereas Ge gathers at a real face.", "Some of these results are doubtful; see the notes after them."], "reacting_bonds": {"mechanism_searched": "The reacting Ge atom takes Cl from a nearby atom, and leaves. The two atoms that lose a bond are free to join.", "site_and_mechanism": "from a nearby atom", "bonds_to_form": ["Ge52–Cl75"], "bonds_to_break": ["Si51–Cl75", "Ge52–Ge44"], "pairs_that_the_search_drew_together": ["Si51–Ge44"]}, "outcome": "One saddle was found on the path. After that the new bonds are made, but what leaves had to be dragged off, and fell back when it was let go, so the path's end is no minimum. The step's largest rise is from the surface before the step to the products apart.", "values": [{"quantity": "barrier", "definition": "The energy of the saddle less that of the surface before the step.", "eV": {"r²SCAN+rVV10": 1.61, "HSE06-D3(BJ)": 1.73, "rev-vdW-DF2": 1.28, "RPBE": 0.46, "ωB97M-V on a cluster": 2.03}, "agreement": "The slab's 3 methods with dispersion span 0.45 eV, or 28% of r²SCAN+rVV10's value.", "zero_point_term_to_add_eV": {"r²SCAN+rVV10": -0.05}}, {"quantity": "largest rise", "definition": "Each method's own largest rise from one state to a later one, between the reactants and the products, among the states that it calculated. In r²SCAN+rVV10 it's from the surface before the step to the products apart. In r²SCAN+rVV10 its surface after the step lies 0.22 eV above the lowest product found, so a better way to the gas may need up to that much less.", "eV": {"r²SCAN+rVV10": 1.96, "HSE06-D3(BJ)": 2.1, "rev-vdW-DF2": 1.75, "RPBE": 0.46, "ωB97M-V on a cluster": 2.04}, "agreement": "The slab's 3 methods with dispersion span 0.35 eV, or 18% of r²SCAN+rVV10's value.", "zero_point_term_to_add_eV": {"r²SCAN+rVV10": -0.05}}, {"quantity": "reaction energy", "definition": "The energy of the products apart less that of the surface before the step. It's negative where the step releases energy. The surface after is the lowest of 2 relaxed forms.", "eV": {"r²SCAN+rVV10": 1.96, "HSE06-D3(BJ)": 2.1, "rev-vdW-DF2": 1.75, "RPBE": -0.09, "ωB97M-V on a cluster": 2.04}, "agreement": "The slab's 3 methods with dispersion agree on the sign, and span 0.35 eV, or 18% of r²SCAN+rVV10's value. RPBE, without dispersion, has the opposite sign to r²SCAN+rVV10.", "zero_point_term_to_add_eV": {"r²SCAN+rVV10": -0.05}}, {"quantity": "reaction energy to the lowest product found", "definition": "The same equation's energy, to the lowest product of a separate search over sites and conformers, which a learned potential proposed and DFT relaxed. No path to that product was calculated. This case's series take this value. Its route or site: from a nearby atom. In it Ge44 is bonded to Si51, Ge36 and Ge39; Si51 is bonded to Ge44, Si43 and Ge56.", "eV": {"r²SCAN+rVV10": 1.74, "HSE06-D3(BJ)": 1.93, "rev-vdW-DF2": 1.51, "RPBE": -0.39}, "agreement": "The slab's 3 methods with dispersion agree on the sign, and span 0.42 eV, or 24% of r²SCAN+rVV10's value. RPBE, without dispersion, has the opposite sign to r²SCAN+rVV10."}], "rate_constants": {"about": "log₁₀ of rates in s⁻¹ over one saddle at one site, by harmonic transition-state theory. Each takes its method's energies, and r²SCAN+rVV10's quantum vibrations of the atoms that the zero-point terms cover, with those under 50 cm⁻¹ raised to that. The spread is that of the methods with dispersion. It isn't the whole error, since tunnelling, other paths, anharmonic motion and the other atoms' entropy are left out. None is given where a barrier is too low for the theory, or from a molecule that the method binds by under 3kT. They haven't been checked against measurements, and aren't rates of growth or etching.", "tables": [{"of": "From the surface before the step over the saddle. The products lie above this saddle, so the whole step can be far slower.", "rates": [{"celsius": 25, "log10_per_second": {"r²SCAN+rVV10": -12.9, "HSE06-D3(BJ)": -14.8, "rev-vdW-DF2": -7.4, "RPBE": 6.6, "ωB97M-V on a cluster": -19.9}, "spread_in_decades": 12.5}, {"celsius": 250, "log10_per_second": {"r²SCAN+rVV10": -1.3, "HSE06-D3(BJ)": -2.4, "rev-vdW-DF2": 1.9, "RPBE": 9.9, "ωB97M-V on a cluster": -5.3}, "spread_in_decades": 7.2}, {"celsius": 600, "log10_per_second": {"r²SCAN+rVV10": 4.9, "HSE06-D3(BJ)": 4.3, "rev-vdW-DF2": 6.8, "RPBE": 11.6, "ωB97M-V on a cluster": 2.5}, "spread_in_decades": 4.3}]}]}, "notes": ["Where two minima follow each other on the path, the saddle between them wasn't located. They can differ in conformation or in bonding.", "HSE06-D3(BJ)'s values, and any that build on them, are less sure for the saddle, where r²SCAN+rVV10's gap is under 0.3 eV, since exact exchange on so few k-points can open a false gap."], "states": {"about": "All of these are r²SCAN+rVV10's, unless a key names another method. An atom's number is its place in the cell, and a bonded neighbour is any atom within about 1.3 times the sum of the covalent radii, which at a saddle can be a mere contact. Energies count from the surface before the step, with any arriving gas far away. An imaginary wavenumber is from DFT's curvature along a direction that the optimiser's model gave, so its size is roughly a lower limit. An atom's moment is that within its Voronoi cell. A slab's gap and edges are those of the whole thin slab at its k-points, surface states and underside included, so they aren't the material's own. Those points omit Γ, so they can overstate even the slab's gap, and serve only to compare states. Where a molecule has no bound empty level, its LUMO is a state of its box. The dipole is the whole cell's, and is positive where its positive end is on top. Bader's charges are left out where their basins were doubtful, and on a slab with covalent bonds between like atoms, where their signs can mislead. Hirshfeld's are on another scale, and are usually several times smaller. ", "in_order": [{"state": "the surface before the step", "is": "a minimum", "energy_eV": 0.0, "lengths_Å": {"Ge52–Cl75": 3.72, "Si51–Cl75": 2.04, "Ge52–Ge44": 2.49, "Si51–Ge44": 2.43}, "bonded_neighbours_Å": {"Ge44": "Si51 2.43, Ge39 2.48, Ge36 2.48, Ge52 2.49", "Si51": "Cl75 2.04, Si43 2.32, Ge44 2.43, Ge56 2.46", "Ge52": "Cl83 2.15, Cl76 2.15, Cl81 2.16, Ge44 2.49", "Cl75": "Si51 2.04"}, "hirshfeld_charges_e": {"Ge44": 0.02, "Si51": 0.1, "Ge52": 0.29, "Cl75": -0.06}, "gap_eV": {"r²SCAN+rVV10": 1.65, "HSE06-D3(BJ)": 2.06}, "band_edges_from_the_vacuum_eV": {"r²SCAN+rVV10": {"highest_filled": -6.39, "lowest_empty": -4.73}, "HSE06-D3(BJ)": {"highest_filled": -6.66, "lowest_empty": -4.6}}, "dipole_e_Å": -0.92}, {"state": "the path's start", "is": "a minimum", "energy_eV": 0.0, "lengths_Å": {"Ge52–Cl75": 3.72, "Si51–Cl75": 2.04, "Ge52–Ge44": 2.49, "Si51–Ge44": 2.43}}, {"state": "the saddle", "is": "a saddle", "energy_eV": 1.61, "lengths_Å": {"Ge52–Cl75": 2.45, "Si51–Cl75": 2.21, "Ge52–Ge44": 4.2, "Si51–Ge44": 2.39}, "angles_deg": {"Si51–Cl75–Ge52": 114, "Ge44–Ge52–Cl75": 62}, "bonded_neighbours_Å": {"Ge44": "Si51 2.39, Ge36 2.47, Ge39 2.48", "Si51": "Cl75 2.21, Si43 2.34, Ge44 2.39, Ge56 2.46", "Ge52": "Cl83 2.12, Cl81 2.13, Cl76 2.13, Cl75 2.45", "Cl75": "Si51 2.21, Ge52 2.45"}, "hirshfeld_charges_e": {"Ge44": -0.04, "Si51": 0.06, "Ge52": 0.39, "Cl75": 0.03}, "moments_muB": {"cell": 0.0}, "gap_eV": {"r²SCAN+rVV10": 0.23, "HSE06-D3(BJ)": 0.53}, "dipole_e_Å": -0.48}, {"state": "intermediate 1", "is": "a minimum", "energy_eV": 1.36, "lengths_Å": {"Ge52–Cl75": 2.2, "Si51–Cl75": 2.49, "Ge52–Ge44": 4.63, "Si51–Ge44": 2.37}}, {"state": "the path's end", "is": "no minimum, but the point to which the atoms were dragged", "energy_eV": 1.62, "lengths_Å": {"Ge52–Cl75": 2.12, "Si51–Cl75": 4.0, "Ge52–Ge44": 5.87, "Si51–Ge44": 2.33}, "other_bonds_since_the_reactants": "Ge36–Si51 formed"}, {"state": "the surface after the step", "is": "a minimum", "lengths_Å": {"Si51–Ge44": 2.33}, "bonded_neighbours_Å": {"Ge44": "Si51 2.33, Ge39 2.49, Ge36 2.56", "Si51": "Si43 2.30, Ge44 2.33, Ge56 2.45, Ge36 2.95"}, "hirshfeld_charges_e": {"Ge44": -0.01, "Si51": 0.09}, "gap_eV": {"r²SCAN+rVV10": 0.88, "HSE06-D3(BJ)": 1.28}, "band_edges_from_the_vacuum_eV": {"r²SCAN+rVV10": {"highest_filled": -5.95, "lowest_empty": -5.06}, "HSE06-D3(BJ)": {"highest_filled": -6.16, "lowest_empty": -4.89}}, "dipole_e_Å": -0.75, "other_bonds_since_the_reactants": "Ge36–Si51 formed"}, {"state": "the leaving gas", "is": "a molecule of GeCl₄", "lengths_Å": {"Ge52–Cl75": 2.11}, "bonded_neighbours_Å": {"Ge52": "Cl83 2.11, Cl81 2.11, Cl75 2.11, Cl76 2.11", "Cl75": "Ge52 2.11"}, "hirshfeld_charges_e": {"Ge52": 0.41, "Cl75": -0.1}, "homo_lumo_gap_eV": {"r²SCAN+rVV10": 5.28, "HSE06-D3(BJ)": 6.34}}]}, "structures": {"about": "Positions in Å of the reacting groups and the atoms that hold them, with the vacuum along +z. The minima and saddles are r²SCAN+rVV10's. The slab is periodic in its plane, so two bonded atoms may be printed a cell apart.", "the path's start": "Ge36 5.60 2.80 12.51; Ge39 8.32 -0.03 12.71; Si43 4.03 -1.36 13.80; Ge44 6.76 1.30 14.10; Si51 4.80 0.35 15.17; Ge52 7.72 1.85 16.33; Ge56 3.19 2.21 15.11; Cl75 4.83 -0.36 17.08; Cl76 9.52 2.87 16.90; Cl81 8.12 -0.18 16.95; Cl83 6.23 2.67 17.65", "the saddle": "Ge36 5.61 2.75 12.48; Ge39 8.26 0.04 12.64; Si43 4.10 -1.32 13.87; Ge44 7.01 1.57 14.14; Si51 5.01 0.55 14.95; Ge52 6.70 1.56 18.33; Ge56 3.21 2.23 15.06; Cl75 5.34 -0.04 17.05; Cl76 8.61 2.17 17.63; Cl81 6.91 0.37 20.08; Cl83 5.51 3.28 18.68", "the surface after the step": "Ge36 5.55 2.74 12.50; Ge39 8.27 0.04 12.63; Si43 4.11 -1.31 13.83; Ge44 7.15 1.66 14.17; Si51 5.09 0.65 14.52; Ge56 3.27 2.22 15.04"}, "notes_on_the_results": {"doubts": ["The layer is crowded, with a Cl of the reacting atom 3.16 Å from another atom's, and the energies include that strain or its relief."]}, "run_times": ["search for the lowest product with the learned potential PET-MAD and D3(BJ), 3 runs (82 to 84 atoms): 84 to 197 s each on 16 vCPUs (AMD EPYC, Intel Xeon).", "relaxations with the learned potential PET-MAD and D3(BJ) (84 atoms): 108 s on 8 vCPUs (AMD EPYC).", "search for the step's paths with the learned potential PET-MAD and D3(BJ) (84 atoms): 1,339 s on 16 vCPUs (Intel Xeon).", "starts for a second search with the learned potential PET-MAD and D3(BJ) (84 atoms): 257 s on 8 vCPUs (AMD EPYC).", "searches for saddles and their ends with a learned potential, and not DFT (84 atoms): 99 s on one shared H100.", "single points on a second search's paths with the learned potential PET-MAD and D3(BJ) (84 atoms): 50 s on 4 vCPUs (AMD EPYC).", "first guesses at the step's saddles with the learned potential PET-MAD and D3(BJ) (84 atoms): 271 s on 16 vCPUs (AMD EPYC).", "relaxations with a learned potential, and not DFT (79 atoms): 2 s on one shared H100.", "checks of the proposed structures with the learned potential PET-MAD and D3(BJ) (84 atoms): 32 s on 8 vCPUs (AMD EPYC).", "single points of a molecule or a capped cluster in HSE06-D3(BJ), ωB97M-V, r²SCAN+rVV10, in a triple-zeta basis, in PySCF, 2 runs (32 atoms): 615 to 647 s each on 32 vCPUs (AMD EPYC, Intel Xeon).", "single points of a molecule or a capped cluster in HSE06-D3(BJ), ωB97M-V, r²SCAN+rVV10, in a triple-zeta basis, in PySCF (27 atoms): 312 s on 16 vCPUs (AMD EPYC).", "single points of a molecule or a capped cluster in HSE06-D3(BJ), ωB97M-V, r²SCAN+rVV10, in a triple-zeta basis, in PySCF (5 atoms): 44 s on 8 vCPUs (Intel Xeon)."]}